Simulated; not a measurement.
{"formula": "AgAu3", "space_group": "Pm-3m", "property": "Bader charges", "method": {"name": "r²SCAN, with Bader's analysis of the density", "program": "our DFT code", "known_error": "In our tests on over 100 crystals, our DFT code's and VASP's mean charges of an element differed by 0.01 e in the median, and by about 0.3 e at most, in perchlorates, where our DFT code's match a calculation with all the electrons."}, "notes": ["A Bader charge is not an oxidation state: in a salt it's usually smaller, and in an alloy it also counts how the atoms share the space.", "Our own script averages the atoms' charges, and gives any maximum of the density on a bond between two like atoms of a non-metal or metalloid to those atoms.", "Electrons between the atoms, as in an electride, count as an atom's unless the density has a maximum there.", "The values leave out spin–orbit coupling."], "structure": {"cell": {"a": 4.116}, "sites": [["Ag", "1a", 0, 0, 0], ["Au", "3c", 0, 0.5, 0.5]], "relaxed_in": "r²SCAN", "starting_structure": "a calculated one from the Materials Project"}, "values": {"mean_charges_e": {"Ag": 0.3, "Au": -0.1}, "mean_basin_volumes_Å3": {"Ag": 15.2, "Au": 18.2}}, "ground_state": {"method": "r²SCAN", "program": "our DFT code", "energy_above_hull_meV_per_atom": 0, "magnetic_order": "none"}, "run_times": {"this_property": ["Our DFT code, r²SCAN single point with Bader charges (4 atoms, 3,456 k-points): 18 s on 4 vCPUs (Intel Xeon)."]}}